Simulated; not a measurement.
{"formula": "Ni4AlGe", "space_group": "Pmc2_1", "property": "electric field gradients and quadrupole couplings", "method": {"name": "r²SCAN", "program": "our DFT code", "known_error": "In our tests on 74 crystals, 83 quadrupole couplings of various elements lay typically 10% from the measured ones, and within 25% four times in five, though small ones can be far off."}, "notes": ["The gradients are for atoms at rest. Vzz is the tensor's principal value of largest size. A coupling is the size of eQVzz/h, for the isotope's tabulated quadrupole moment Q (Stone, IAEA, INDC(NDS)-0833, 2021). A site's number counts its element's sites in the structure's order.", "The gradient at Ni1, Ni2, Ni3 and Ni4 is less sure than the known error says. In our repeats of gradients over 0.3 × 10²¹ V/m² that passed our other checks, our DFT code's and VASP's sizes differed by over a quarter at 17 of 48 sites of Ni and 12 of 44 of Ir, against 4% of all others."], "caution": "Some of these results are doubtful; see the notes after them.", "structure": {"cell": {"a": 3.76, "b": 7.288, "c": 4.96}, "sites": [["Ni", "2a", 0, 0.0312, 0], ["Ni", "2a", 0, 0.3131, 0.3928], ["Ni", "2b", 0.5, 0.1784, 0.7144], ["Ni", "2b", 0.5, 0.4797, 0.1256], ["Al", "2a", 0, 0.3589, 0.8706], ["Ge", "2b", 0.5, 0.1513, 0.2361]], "relaxed_in": "r²SCAN", "starting_structure": "a calculated one from the Materials Project"}, "values": {"sites": {"Ni1": {"Vzz_1e21_V_per_m2": -3.77, "asymmetry": 0.53, "isotope": "61Ni", "quadrupole_coupling_size_MHz": 14.8, "highest_NQR_line_MHz": 7.73}, "Ni2": {"Vzz_1e21_V_per_m2": -2.0, "asymmetry": 0.57, "isotope": "61Ni", "quadrupole_coupling_size_MHz": 7.83, "highest_NQR_line_MHz": 4.12}, "Ni3": {"Vzz_1e21_V_per_m2": 3.15, "asymmetry": 0.67, "isotope": "61Ni", "quadrupole_coupling_size_MHz": 12.4, "highest_NQR_line_MHz": 6.62}, "Ni4": {"Vzz_1e21_V_per_m2": -2.15, "asymmetry": 0.02, "isotope": "61Ni", "quadrupole_coupling_size_MHz": 8.43, "highest_NQR_line_MHz": 4.21}, "Al": {"Vzz_1e21_V_per_m2": 1.42, "asymmetry": 0.34, "Vzz_axis": "at 35° to its shortest bond (to Ni)", "isotope": "27Al", "quadrupole_coupling_size_MHz": 5.04, "highest_NQR_line_MHz": 1.48}, "Ge": {"Vzz_1e21_V_per_m2": 6.64, "asymmetry": 0.1, "isotope": "73Ge", "quadrupole_coupling_size_MHz": 31.5, "highest_NQR_line_MHz": 5.24}}}, "ground_state": {"method": "r²SCAN", "program": "our DFT code", "energy_above_hull_meV_per_atom": 0, "magnetic_order": "none"}, "notes_on_the_results": {"notes": ["By Löwdin's projections, Al's p orbital along the axis of Vzz holds 0.79 electrons, and the two across it 0.88 each on average. These counts move charge from anions to cations, so they compare only between sites with like neighbours, and to about 0.03 electron. In our tests an imbalance of under 0.2 electron followed the gradient poorly.", "At Ni1, Ni2, Ni3, Ni4 and Ge, a coarser mesh of k-points may change the gradient by up to a quarter, or by 0.04 × 10²¹ V/m² where it is small."]}, "run_times": {"this_property": ["Our DFT code, r²SCAN single point with electric field gradients (12 atoms, 1,296 k-points): 43 s on 16 vCPUs (AMD EPYC).", "Our DFT code, r²SCAN single point with electric field gradients (12 atoms, 630 k-points): 79 s on 4 vCPUs (AMD EPYC).", "Our DFT code, r²SCAN single point (12 atoms, 630 k-points): 1.8 min on 4 vCPUs (AMD EPYC).", "Together these used 24 vCPU-minutes."]}}